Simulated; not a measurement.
{"step": "Ru(dmbd)(CO)3* → Ru(CO)3* + dmbd*", "covered_by": "H*, 12 in the cell, or 7.5 a nm²", "abbreviations": {"dmbd": "2,3-dimethylbutadiene, C6H10"}, "face": "Ru(0001)", "about": "Part of a network of reactions for the thermal atomic layer deposition of Ru on itself. The slab was cut from the crystal at rev-vdW-DF2's lattice (a = 2.711, c = 4.276 Å), and is 6.4 Å thick, with its lowest 50% of atoms held. In rev-vdW-DF2's tests of this slab with Cl, CO and an adatom, a finer k-mesh than the energies' moved an energy of adsorption by up to 0.01 eV (0.5%), a wider cell (where the site was the same) by 0.01 eV (0.6%), and more held layers by 0.07 eV (3.3%), where the percentages are of those energies' mean size.", "method": "Plane-wave PAW DFT in our DFT code. rev-vdW-DF2 made the structures and vibrations, from starts that learned potentials proposed, and r²SCAN+rVV10, optB88-vdW and RPBE are single points on those structures. optB88-vdW is close kin to rev-vdW-DF2, so their agreement shows little. RPBE has no dispersion, so it binds large fragments too weakly, to the slab and to each other. A star marks what is adsorbed. Energies are electronic, with no zero-point energy unless they say so. PET-MAD ran with D3 dispersion. The slab is Ru100, with its lowest 50 atoms held, in a cell of 1.59 nm² by 25 Å, with a dipole correction. Its k-mesh is 2×2 shifted for structures and 3×3 shifted for energies, which are extrapolated from a Gaussian smearing of 0.2 eV. Each energy had a search for lower electronic states. rev-vdW-DF2's also tested for a magnet, and the other methods have spin only where it found one. In a bond or a structure the slab's atoms are marked (s) and the layer's (l), and z is from the slab's highest atom under the layer alone. Atoms count as bonded within 1.22 times the sum of their covalent radii plus 0.1 Å, and hollows of different stacking aren't told apart. Wavenumbers are with the slab held still, so by the reduced mass the stretch of a bond to one of its atoms is too low, by up to about half where that atom is much the lighter. The layer is held still too, so the stretch of a heavy atom's bond to one of its light atoms can be several times too low. The layer's copies are spectators, and whatever the equation names is added to them. Every structure has that same count, which stay whole on the slab but are arranged anew, and its energy is taken against the layer alone, as its own search arranged it, which needn't be the lowest way. What is added can squeeze the spectators into the rest of a small cell, which can cost more than on a wide face at this coverage. Only a metal atom that is added, bare or in a complex, may bond to spectators, and not if one of its ligands is their like. Any other bond to one counts as another species, and so as another step. Whether such a layer would form, or last at a process's temperature, isn't tested here. Each reactant and product is at its lowest found, in a cell of its own with the whole layer. But Ru(dmbd)(CO)3* was sought by landing the free molecule, so a lower form may lie behind a barrier. A path may pass through such a form, and the values still count from the given one.", "the_layer_alone_in_rev-vdW-DF2": {"copies_by_their_bonds": {"H to 3 Ru": 12}}, "search": "The learned potential PET-MAD began 64 scans, tried tops in 96 further arrangements of the spectators, and refined the lowest. DFT tried 1 of its lowest paths, and a lower one may exist. Moves between sites, of the spectators too, are taken to be faster than the step.", "known_errors": ["Against 15 barriers of small molecules on Ru, Rh, Ir and NiAl, derived from measurements (three are those of functionals that match molecular beams, one of them RPBE), the mean absolute error was 0.41 eV (46% of the mean size) in rev-vdW-DF2, 0.50 (55%) in r²SCAN+rVV10, 0.35 (39%) in optB88-vdW and 0.16 (18%) in RPBE. On average rev-vdW-DF2 put the 7 from the gas 0.56 eV (77%) too low, the 5 splittings on the surface 0.29 eV (31%) too low and the 3 recombinations 0.28 eV (22%) too high. In rev-vdW-DF2, 29 differences between them of over 0.2 eV (0.87 on average) were 58% off, and 86% had the right sign. So rev-vdW-DF2 missed our pass mark (0.2 eV and 25%, with differences under 50% off and 85% right in sign). RPBE met it. Trends between faces are barely tested. No measured case had a halogen, a precursor or a large ligand, or was on Mo or a silicide.", "In all 26 whole reactions that were checked against tabulated enthalpies (of metal halides, carbonyls and RuO₄), all four methods put the way from the gaseous precursor to the film too far uphill, by a mean 1.6 to 1.9 eV a molecule (47% to 57% of the mean size). Their spread doesn't show this error, and how it's shared among the steps is unknown.", "That check is of clean faces. Among spectators only two values were checked, water's binding among O on Ru and CO's barrier to burning among O on Rh (with 0.44 of a layer, against the measured 0.5), and the mean absolute error was 0.18 eV (20% of the mean size) in rev-vdW-DF2, 0.33 (37%) in r²SCAN+rVV10, 0.18 (21%) in optB88-vdW and 0.27 (30%) in RPBE. These are too few for a pass.", "A lower arrangement may exist. A fragment that is no step's reactant has seldom had such a start.", "It found one for 1 of the 2 that had none.", "In 14 random cases with no spin in the narrower cells, VASP's r²SCAN+rVV10 gave the saddles' heights over their two ends within 0.008 eV of this program's on average (1.0% of their mean size), and 0.04 eV at worst."], "outcome": "The top is a saddle that was converged on DFT's forces, with a negative curvature along its mode. DFT relaxations from its two sides gave the structures before and after it. Those could stop at 0.05 eV/Å, so either may be a shelf and no true minimum. It's the highest point of a path of several stages, not all of which DFT followed. The reactants are still whole on both sides of this saddle, so it only changes how they're bound. ", "top_above_the_free_molecule_eV": {"covered": {"rev-vdW-DF2": -2.15, "r²SCAN+rVV10": -2.68, "optB88-vdW": -1.98, "RPBE": 0.72, "range": "3.40 eV, 181% of their mean size (0.70 eV without RPBE)", "signs": "differ, but only by RPBE's"}}, "entrance": "PET-MAD pressed the molecule through the layer onto the slab and lifted it off in several ways, and DFT relaxed only the highest point of the lowest one or two, with the height of its centre held and springs that keep its bonds from stretching far, which can raise it. A point whose layer then moved by over 0.8 Å is passed over, so the easiest way in may be lower. It lay 3.1 Å from the slab, and at -0.44 eV against the free molecule in rev-vdW-DF2. So no clear barrier over the gas was seen, but the potential may hide one further in.", "rates": {"about": "By transition-state theory, at kT/h over the highest in free energy of the top and the two sides, with no tunnelling, diffusion or count of equivalent paths. Where two fragments meet, a constant is per site, and is to be multiplied by both coverages. The adsorbate's atoms vibrate harmonically on a rigid slab, with imaginary modes and those under 50 cm⁻¹ raised to that, which understates the entropy of what is loosely bound. They leave out the layer's own vibrations and the entropy of its arrangements. The products apart have no energy here, so no rise to them is counted.", "°C": [200, 300, 400], "from_the_gas": {"about": "Of an ideal gas that is trapped at every collision, and then either leaves or takes this step, on 15 sites a nm². It assumes a free way to where the path begins, which may be a ready hole in the layer, so the real chance may be orders of magnitude lower.", "collisions_per_site_and_s_at_10_Pa": [4900.0, 4500.0, 4100.0], "log10_chance_per_collision_if_the_way_in_is_free": {"rev-vdW-DF2": [0.0, 0.0, 0.0], "r²SCAN+rVV10": [0.0, 0.0, 0.0], "optB88-vdW": [0.0, 0.0, 0.0], "RPBE": [-13.9, -12.6, -11.6], "range": [13.9, 12.6, 11.6], "range_without_RPBE": [0.0, 0.0, 0.0]}}}, "in_rev-vdW-DF2": {"apart": {"Ru(dmbd)(CO)3*": "Ru to 3 Ru; C to 1 Ru (×2); C to 3 Ru; C to 2 Ru; O to 1 Ru"}, "along_the_path": {"before": {"eV_against_the_top_on_the_structures_mesh": -0.96, "parting_Ru1–C2_Å": 2.2, "bonded": "Ru to 3 Ru; C to 3 Ru (×3); O to 1 Ru (×3)"}, "top": {"eV_against_the_top_on_the_structures_mesh": 0.0, "parting_Ru1–C2_Å": 2.16, "bonded": "Ru to 3 Ru; C to 3 Ru (×3); O to 1 Ru (×3)"}, "after": {"eV_against_the_top_on_the_structures_mesh": -0.14, "parting_Ru1–C2_Å": 2.11, "bonded": "Ru to 3 Ru; C to 1 Ru; C to 3 Ru (×3); O to 1 Ru (×3)"}}, "at_the_top": {"bonds_to_the_slab_Å": {"Ru1–Ru(s)": [2.64, 2.66, 2.87], "C18–Ru(s)": [2.1, 2.15, 2.36], "O19–Ru(s)": [2.29], "C20–Ru(s)": [2.15, 2.16, 2.19], "O21–Ru(s)": [2.19], "C22–Ru(s)": [2.15, 2.33, 2.37], "O23–Ru(s)": [2.23]}, "own_bonds_Å": {"Ru1–C2": 2.16, "Ru1–C5": 2.27, "C2–C5": 1.42, "C5–C6": 1.51, "C5–C10": 1.47, "C10–C11": 1.39, "C10–C14": 1.5, "Ru1–C18": 2.16, "C18–O19": 1.24, "Ru1–C20": 2.06, "C20–O21": 1.25, "Ru1–C22": 1.96, "C22–O23": 1.24}, "bader_charge_e": -1.38, "bader_charges_e": {"Ru1": 0.6, "C2": -0.15, "C5": -0.1, "C6": 0.04, "C10": -0.02, "C11": -0.13, "C14": 0.01, "C18": 0.42, "O19": -1.06, "C20": 0.37, "O21": -1.06, "C22": 0.46, "O23": -1.06}, "work_function_eV": {"the_layer_alone": 5.31, "with_it": 4.82}, "wavenumbers_cm-1": "80i 52 61 77 94 117 124 127 149 165 186 191 202 224 226 239 255 268 295 301 316 322 346 359 365 382 398 434 449 459 479 487 563 657 715 740 800 890 912 957 985 989 1008 1018 1170 1257 1327 1332 1355 1366 1395 1412 1414 1428 1437 1453 1458 1462 1485 2920 2938 2992 2994 3006 3021 3026 3046 3105 3116", "to_the_nearest_spectators_Å": ["O19–H(l) 2.48", "H17–H(l) 2.73", "H13–H(l) 3.12"]}}, "notes": ["The clean face's top is no saddle."], "doubts": ["Some of these results are doubtful; see the notes after them."], "notes_on_the_results": {"doubts": ["Ru(dmbd)(CO)3* has a ligand that touches its Ru only by another atom than the usual C, which is 2.69 Å away.", "Ru(dmbd)(CO)3* on the clean face has a ligand that touches its Ru only by another atom than the usual C, which is 2.70 Å away.", "In rev-vdW-DF2 1 of 4 starts of Ru(dmbd)(CO)3* on the clean face didn't stay as they were. The lowest of those became Ru(dmbd)(CO)2* + CO*, 0.15 eV above the given state, which may be short-lived."]}, "run_times": ["a search for a fragment's layers with the learned potential PET-MAD (138 atoms): 2,236 s on 16 vCPUs (AMD EPYC).", "anneals by molecular dynamics, and relaxations with a learned potential, and not DFT (112 atoms): 96 s on one shared H100.", "relaxations with a learned potential, and not DFT (112 atoms): 1 s on one shared H100.", "rev-vdW-DF2 relaxation of a slab in our DFT code, 4 runs (112 atoms): 59 to 76 s each on 16 vCPUs (AMD EPYC).", "rev-vdW-DF2 single point on a slab in our DFT code, with a search for lower electronic states, 4 runs (112 to 135 atoms): 41 to 924 s each on 16 vCPUs (AMD EPYC).", "a search for a fragment's poses with the learned potential PET-MAD (123 atoms): 978 s on 16 vCPUs (AMD EPYC).", "a search for a step's saddles with the learned potential PET-MAD, 4 runs (123 to 135 atoms): 2,233 to 8,902 s each on 16 vCPUs (AMD EPYC).", "a search for a fragment's poses among spectators with the learned potential PET-MAD (135 atoms): 988 s on 16 vCPUs (AMD EPYC).", "rev-vdW-DF2 search for a saddle and its ends in our DFT code, with the learned potential PET-MAD choosing the steps, 4 runs (135 atoms): 552 to 5,352 s each on 16 vCPUs (AMD EPYC, Intel Xeon).", "r²SCAN+rVV10 single point on a slab in our DFT code, with a search for lower electronic states, 2 runs (112 to 135 atoms): 263 to 624 s each on 16 vCPUs (AMD EPYC).", "optB88-vdW single point on a slab in our DFT code, with a search for lower electronic states, 2 runs (112 to 135 atoms): 121 to 196 s each on 16 vCPUs (AMD EPYC).", "RPBE single point on a slab in our DFT code, with a search for lower electronic states, 2 runs (112 to 135 atoms): 62 to 144 s each on 16 vCPUs (AMD EPYC).", "rev-vdW-DF2 force constants of an adsorbate by finite differences in our DFT code, 4 runs (135 atoms): 1,621 to 2,571 s each on 16 vCPUs (AMD EPYC)."]}